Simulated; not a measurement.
{"formula": "HoSCl", "space_group": "Pmmn", "property": "relaxed structure and formation energy", "method": {"name": "r²SCAN+rVV10", "program": "our DFT code", "known_error": "On layered crystals in our tests, it missed measured formation enthalpies by 0.08 eV per atom and volumes by 1.9% on average. Its competing phases and elements may have used any of our builds. Put on one zero, their energies agreed within 0.13 meV per atom in nine of ten, but about one magnetic run in fifty ended in another state."}, "notes": ["A learned potential took the relaxation's first steps, and DFT finished it. No distortion of lower symmetry was looked for, except any that an order of spins or orbitals brings, so the crystal may be unstable against one.", "The hull is built from a list of measured and predicted phases of these elements, in the same method. Most of those were relaxed by a learned potential and then loosely by DFT, which in a few left the potential's cell as it was.", "Ho is calculated as trivalent, with its 4f electrons held in the core, so their moment and levels are left out. Its PAW file is pslibrary's, regenerated with an added f projector that was set by agreement with VASP.", "Holding 4f in the core leaves false steps in formation energy from one lanthanide to the next. The energy above the hull mostly cancels these steps. A frozen 4f shell overstates the lanthanides' contraction. In our r²SCAN tests against measured cells, insulators' volumes were typically 2% too large with Pr or Nd and 1 to 2% too small with Dy to Tm, against 0.5% too large with Y, La or Lu.", "The gap in r²SCAN+rVV10 is usually too narrow, but the 4f levels that are left out, above all Pr's and Tb's, can really lie inside a wide gap, and make the real one narrower still."], "structure": {"origin_choice": 2, "cell": {"a": 3.955, "b": 5.314, "c": 7.425}, "sites": [["Ho", "2a", 0.25, 0.25, 0.1546], ["S", "2b", 0.25, 0.75, 0.0979], ["Cl", "2b", 0.25, 0.75, 0.6097]], "relaxed_in": "r²SCAN+rVV10", "before_relaxation": {"source": "a calculated one, made by putting other elements into a structure from the Materials Project or the Crystallography Open Database and relaxing it with the learned potential PET-OMat", "space_group": "Pmmn", "origin_choice": 2, "cell": {"a": 3.974, "b": 5.342, "c": 8.665}, "sites": [["Ho", "2a", 0.25, 0.25, 0.134], ["S", "2b", 0.25, 0.75, 0.0832], ["Cl", "2b", 0.25, 0.75, 0.6616]]}}, "values": {"formation_energy_eV_per_atom": -2.551, "energy_above_hull_meV_per_atom": 11, "band_gap_eV": 3.19, "gap_is_direct": true, "least_direct_gap_eV": 3.19, "density_g_per_cm3": 4.95, "volume_Å3_per_atom": 26.01, "magnetic_order_without_4f_moments": "none", "dimensions_of_bonding": 2, "is_polar": false, "nearest_neighbours_Å": {"Ho–Cl": 2.64, "Ho–S": 2.69}, "neighbours": {"Ho": "2 Cl at 2.64 Å and 4 S (2 at 2.69 and 2 at 2.72 Å) [HoCl₂S₄ octahedron, angles 84 to 97°]", "S": "4 Ho (2 at 2.69 and 2 at 2.72 Å)", "Cl": "2 Ho at 2.64 Å (97° apart)"}, "shortest_distances_of_other_pairs_Å": {"Ho–Ho": 3.95}, "lowest_mixture_of_other_formulas": [{"formula": "Ho3S2Cl5", "space_group": "Pnma", "share_of_atoms": 0.667, "formation_energy_eV_per_atom": -2.621, "structure_is_by_analogy": true}, {"formula": "Ho2S3", "space_group": "Pnma", "share_of_atoms": 0.333, "formation_energy_eV_per_atom": -2.435, "structure_is_from": "the Materials Project"}], "energy_above_that_mixture_meV_per_atom": 9}, "notes_on_the_results": {"notes": ["Through its 4 S and 2 Cl, Ho shares edges with 6 Ho, and corners with 2 Ho (Ho–S–Ho 162°).", "The strongest bonds, judged by their lengths, form layers, and the shortest contact between those is Cl–Cl at 3.69 Å.", "The formation energy is relative to hcp Ho (taken without spin, though weak 5d moments would lower that metal by about 20 meV per atom in r²SCAN with 4f frozen), orthorhombic S₈ and Cl₂ molecules.", "The crystal lies 11 meV per atom above another structure of this formula, one built by analogy with a form of DySCl, in space group P2_1/c. That structure has a formation energy of −2.562 eV per atom and 23.8 Å³ per atom, and is listed with 12 atoms in its primitive cell. On its own mesh of k-points, that structure's gap is 3.1 eV in r²SCAN+rVV10.", "No moments survive from a start with parallel spins.", "The band gap is direct, at Γ. The valence bands are as high at the zone-boundary point k = (0, 0, 0.5), to within 0.01 eV. Here k is in the reciprocal axes of the conventional cell."]}, "run_times": {"relaxation_and_ground_state": ["The learned potential PET-OMat, first guess at the structure, which DFT may not use (6 atoms): 10 s on 4 vCPUs (Intel Xeon).", "Our DFT code, r²SCAN+rVV10 single point (6 atoms, 48 k-points, spin-polarised): 21 s on 4 vCPUs (Intel Xeon).", "Our DFT code, r²SCAN+rVV10 relaxation, 2 runs (6 atoms): 8 s (72 k-points, 2 steps) and 21 s (48 k-points, 9 steps) on 4 vCPUs (Intel Xeon).", "Our DFT code, r²SCAN+rVV10 relaxation (6 atoms, 240 k-points, 2 steps): 5 s on 16 vCPUs (Intel Xeon).", "Our DFT code, r²SCAN+rVV10 single point with band energies, 2 runs (6 atoms, 72 k-points): 7 s (bands at 8 k-points) and 11 s (bands at 91 k-points) on 4 vCPUs (Intel Xeon).", "Together these used 6.5 vCPU-minutes."]}}